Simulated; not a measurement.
{"property": "hyperfine couplings of a paramagnetic defect, as ESR and ENDOR would see them", "host": "rutile GeO₂", "formula": "GeO2", "defect": "Y on a site of Ge", "symbol": "Y_Ge", "charge": 1, "spin_S": "1", "method": "Every coupling is calculated by DFT, and not measured, in the plane-wave PAW program VASP 6.6.1 (a patched build), with the tensors as in Szász, Hornos, Marsman and Gali (Phys. Rev. B 88, 075202). Each is under its method's name: the screened hybrid HSE06; DD-PBE0, an unscreened hybrid with a share of 1/ε∞ = 0.249 of exact exchange (with ε∞ from r²SCAN in our DFT code); the meta-GGA r²SCAN; or the GGA PBEsol. With less exact exchange a trapped carrier tends to spread further. The cell has 144 sites, on r²SCAN's lattice from our DFT code, with the Γ point alone, a cutoff of 400 eV and the PAW files Ge_d_GW, O and Y_sv. The starting structure and the spin came from an earlier search over sites, shapes and spins, in r²SCAN and HSE06 in our DFT code. HSE06 relaxed it at that spin, aiming at forces under 0.05 eV/Å. Each method was then made self-consistent at that one structure and spin, from HSE06's orbitals. The contact term includes VASP's perturbative term for the core's polarisation at O, which VASP finds with a GGA's potential in every method. It leaves out the frozen core's polarisation at Ge and Y. No zero-field splitting is given, since this method can't give one for spins on heavier atoms or on separate anions. The calculation is scalar-relativistic, with no spin–orbit coupling, and so has no g shift and no orbital term. It has no vibrations either. Nuclear spins, moments and abundances are from EasySpin's table, after Stone (IAEA INDC(NDS)-0658 and 0650).", "lab_check": "For nuclei other than transition-metal guests' own, the method passed its check against 73 measured couplings of 45 centres: HSE06's median error in a coupling's size was 7%, with 65 within 30%. DD-PBE0's was 7%, r²SCAN's 10% and PBEsol's 19%. HSE06's median error in 16 measured quadrupole couplings' sizes was 8%, and 58 of 71 centres had the point group of their source's model. Signs weren't checked, and many of the measured values were read from abstracts or from others' tables. Another 8 measured centres have no finished calculation.", "known_error": "In tests in HSE06 on a few centres, the largest coupling of the atom with the most spin changed by up to 7% in a cell twice as large (5 centres, in SiC, AlN, Si₃N₄ and HfO₂), by up to 3% with a higher cutoff and finer grids (9 centres), and by under 1% when relaxed further (10). In the first two of those tests, weaker couplings changed by up to 11% and 6%. All of those were at the Γ point. For five more centres in smaller cells of InGaZnO₄, In₂O₃ and ZnO, three of them at a mean-value point, the higher cutoff and finer grids changed none by over 4%. In narrower gaps the spin reaches further, and the errors are larger: for Se⁺ in Si, in PBEsol, 512 sites on a mesh changed the nearest Si's coupling by about 20%, and a weaker one by over a factor of two. Each PAW file was tested on a few small radicals or free ions, against all-electron X2C in PySCF in the same functional, with the coupling's operator by our own code. Each isotope below has VASP's error in a for the worst test with s-like spin, and for the worst with pure p or d spin, whose a comes from polarisation alone, where there was such a test. Those errors are percentages of the all-electron HSE06 value, and a positive one lies on the side away from zero. With p or d spin, much of r²SCAN's and PBEsol's difference from HSE06 in a is this error in the core's treatment, so b and the atoms' spins compare the functionals more fairly. The field gradients weren't tested in that way. Quadrupole couplings of B, Zn, Ga, Ge and In may be somewhat off. Searching 47 defects again, with three times the random moves, found a state that was over 0.1 eV lower at 5 of their 154 stable charges (3%), all in oxides.", "definitions": "Couplings are for H = S·A·I, with the state's whole spin S, and include the sign of the isotope's magnetic moment. The isotropic part a is the contact term. The axial part b is half of the dipolar principal value of largest size, so an axial tensor has a + 2b along its axis and a − b across it. At g = 2, 28.0 MHz splits a line by 1 mT. Vzz is the electric field gradient's principal value of largest size, and η is |Vxx − Vyy|/|Vzz|. In the methods other than HSE06, b and Vzz are from the principal values whose axes lie nearest to HSE06's. An atom's spin is the net spin, in electrons, of all the space that is nearer to it than to any other atom, so a vacancy's is shared among its neighbours. The parts by angular momentum are those within its PAW sphere, which misses much of a diffuse orbital and can take in some of a neighbour's. Places are in Å from the defect's middle. They and the axes are in the Cartesian frame of the primitive cell below. A small v is a vacancy.", "notes": ["In PBEsol a level is partly filled, or a filled one lies above an empty one, so there the state isn't a gapped ground state at this spin."], "structure_in_HSE06": {"in_words": "One Y lies 0.40 Å from a 6-fold site of Ge, with 8 O at 2.04 to 2.85 Å.", "atoms_as_element_x_y_z_spin": ["Y 0.00 0.00 0.00 -0.01", "O 0.68 -0.68 1.80 0.00", "O 0.68 -0.68 -1.80 0.00", "O 1.13 1.79 0.00 0.02", "O -1.79 -1.13 0.00 0.02", "O -1.17 1.17 1.63 0.82", "O -1.17 1.17 -1.63 0.82"]}, "spin_on_all_atoms_by_element": {"HSE06": {"Ge": -0.04, "O": 2.05, "Y": -0.01}, "DD-PBE0": {"Ge": -0.04, "O": 2.05, "Y": -0.01}, "r²SCAN": {"Ge": -0.06, "O": 2.07, "Y": -0.01}, "PBEsol": {"Ge": -0.05, "O": 2.06, "Y": -0.01}}, "isotopes": {"⁸⁹Y": {"I": "1/2", "γ/2π_MHz/T": -2.095, "natural_abundance_percent": 100.0, "tests_on_radicals": {"with pure d spin": "none", "with s-like spin": {"all_electron_a_in_HSE06_MHz": -782, "VASP's_error_percent": {"HSE06": 3, "r²SCAN": 4, "PBEsol": 3}}, "VASP's_error_in_b_in_HSE06_percent": 8}}, "¹⁷O": {"I": "5/2", "γ/2π_MHz/T": -5.774, "Q_barn": -0.0256, "natural_abundance_percent": 0.038, "tests_on_radicals": {"with s-like spin": {"all_electron_a_in_HSE06_MHz": -275, "VASP's_error_percent": {"HSE06": 3, "r²SCAN": 15, "PBEsol": 6}}, "with pure p spin": {"all_electron_a_in_HSE06_MHz": -58.8, "VASP's_error_percent": {"HSE06": 5, "r²SCAN": 69, "PBEsol": 19}}, "VASP's_error_in_b_in_HSE06_percent": 2}}, "⁷³Ge": {"I": "9/2", "γ/2π_MHz/T": -1.49, "Q_barn": -0.19, "natural_abundance_percent": 7.73, "tests_on_radicals": {"with s-like spin": {"all_electron_a_in_HSE06_MHz": -209, "VASP's_error_percent": {"HSE06": -3, "r²SCAN": -4, "PBEsol": 0}}, "with pure p spin": {"all_electron_a_in_HSE06_MHz": -60.2, "VASP's_error_percent": {"HSE06": -12, "r²SCAN": -18, "PBEsol": 1}}, "VASP's_error_in_b_in_HSE06_percent": -1}}}, "about_the_shells": "No symmetry was imposed on the runs. The approximate point group has those of the crystal's operations that keep the nearby atoms within 0.07 Å (0.2 Å in a flexible network, if its bonds match), and the main spins and their couplings within 15%, in HSE06 or on a mesh if one was run. Spins and tensors are averaged over it, since the supercell and its k-point often have less symmetry than the defect. Where they split like nuclei by more than that, the group found is too low. A shell is the nuclei of one element that lie about as far from the defect's middle and whose principal values match within about 5% of the largest, by symmetry or by chance. Its values are their mean, and its place, neighbours and axis are those of one of them. Only the defect's own atoms, those with the most spin and the most strongly coupled are given, and none that lies nearly as close to the defect's image in the next cell. The values are for one frozen structure, whose spin can be gathered on fewer atoms than ESR finds. A real centre that hops or tunnels between like distortions shows their average, and one on another of the host's sites may differ.", "approximate_point_group": "C2v", "shells": [{"nucleus": "⁸⁹Y", "count": 1, "role": "the defect's own", "place_Å": "0.00 0.00 0.00", "from_the_nearest_atom_with_the_most_spin_Å": 2.32, "neighbours": "8 O at 2.04 to 2.85 Å", "spin_on_each_atom": {"HSE06": -0.01, "DD-PBE0": -0.009, "r²SCAN": -0.01, "PBEsol": -0.008}, "spin_in_its_sphere_in_HSE06": {"s": -0.002, "p": -0.009, "d": -0.012}, "isotropic_a_MHz": {"HSE06": 4.31, "DD-PBE0": 4.32, "r²SCAN": 3.77, "PBEsol": 2.75}, "axial_b_MHz": {"HSE06": -0.06, "DD-PBE0": -0.06, "r²SCAN": -0.06, "PBEsol": -0.02}, "principal_values_in_HSE06_MHz": [4.39, 4.35, 4.2], "axis_of_b_in_HSE06": "0.71 0.71 0.00"}, {"nucleus": "¹⁷O", "count": 2, "role": "the one with the most spin in HSE06", "place_Å": "-1.17 1.17 -1.63", "neighbours": "2 Ge at 1.94 to 1.98 Å and 1 Y at 2.32 Å", "spin_on_each_atom": {"HSE06": 0.823, "DD-PBE0": 0.825, "r²SCAN": 0.618, "PBEsol": 0.452}, "spin_in_its_sphere_in_HSE06": {"s": 0.013, "p": 0.668}, "isotropic_a_MHz": {"HSE06": -26.7, "DD-PBE0": -26.5, "r²SCAN": -37.9, "PBEsol": -9.2}, "core's_part_of_a_in_HSE06_MHz": 53.2, "axial_b_MHz": {"HSE06": -62.5, "DD-PBE0": -62.7, "r²SCAN": -47.4, "PBEsol": -33.6}, "principal_values_in_HSE06_MHz": [-152, 36.5, 35.0], "axis_of_b_in_HSE06": "0.71 0.71 0.00", "quadrupole_coupling_eQVzz/h_MHz": {"HSE06": -12.3, "DD-PBE0": -12.4, "r²SCAN": -7.7, "PBEsol": -3.64}, "η_in_HSE06": 0.69}, {"nucleus": "¹⁷O", "count": 4, "place_Å": "1.04 1.65 2.87", "from_the_nearest_atom_with_the_most_spin_Å": 2.59, "neighbours": "3 Ge at 1.88 to 1.92 Å", "spin_on_each_atom": {"HSE06": 0.039, "DD-PBE0": 0.039, "r²SCAN": 0.059, "PBEsol": 0.064}, "spin_in_its_sphere_in_HSE06": {"s": 0.001, "p": 0.036}, "isotropic_a_MHz": {"HSE06": -3.47, "DD-PBE0": -3.48, "r²SCAN": -4.35, "PBEsol": -2.1}, "core's_part_of_a_in_HSE06_MHz": 2.95, "axial_b_MHz": {"HSE06": -3.73, "DD-PBE0": -3.71, "r²SCAN": -5.15, "PBEsol": -5.15}, "principal_values_in_HSE06_MHz": [-10.9, 0.42, 0.1], "axis_of_b_in_HSE06": "0.92 -0.18 0.35", "quadrupole_coupling_eQVzz/h_MHz": {"HSE06": 7.71, "DD-PBE0": 7.71, "r²SCAN": 6.96, "PBEsol": 6.69}, "η_in_HSE06": 0.13}, {"nucleus": "¹⁷O", "count": 4, "place_Å": "-3.35 1.65 2.87", "from_the_nearest_atom_with_the_most_spin_Å": 2.55, "neighbours": "3 Ge at 1.87 to 1.92 Å", "spin_on_each_atom": {"HSE06": 0.029, "DD-PBE0": 0.028, "r²SCAN": 0.044, "PBEsol": 0.048}, "spin_in_its_sphere_in_HSE06": {"s": 0.001, "p": 0.027}, "isotropic_a_MHz": {"HSE06": -1.53, "DD-PBE0": -1.52, "r²SCAN": -2.45, "PBEsol": -1.04}, "core's_part_of_a_in_HSE06_MHz": 2.24, "axial_b_MHz": {"HSE06": -2.9, "DD-PBE0": -2.88, "r²SCAN": -4.01, "PBEsol": -4.01}, "principal_values_in_HSE06_MHz": [-7.33, 1.43, 1.3], "axis_of_b_in_HSE06": "0.79 -0.47 -0.39", "quadrupole_coupling_eQVzz/h_MHz": {"HSE06": 7.56, "DD-PBE0": 7.55, "r²SCAN": 7.03, "PBEsol": 6.94}, "η_in_HSE06": 0.03}, {"nucleus": "¹⁷O", "count": 2, "place_Å": "-1.79 -1.13 0.00", "from_the_nearest_atom_with_the_most_spin_Å": 2.88, "neighbours": "2 Ge at 1.82 Å and 1 Y at 2.11 Å", "spin_on_each_atom": {"HSE06": 0.021, "DD-PBE0": 0.021, "r²SCAN": 0.027, "PBEsol": 0.025}, "spin_in_its_sphere_in_HSE06": {"s": 0.001, "p": 0.02}, "isotropic_a_MHz": {"HSE06": -2.22, "DD-PBE0": -2.22, "r²SCAN": -2.35, "PBEsol": -1.08}, "core's_part_of_a_in_HSE06_MHz": 1.65, "axial_b_MHz": {"HSE06": -1.7, "DD-PBE0": -1.69, "r²SCAN": -2.04, "PBEsol": -1.74}, "principal_values_in_HSE06_MHz": [-5.62, -1.11, 0.07], "axis_of_b_in_HSE06": "-0.04 1.00 0.00", "quadrupole_coupling_eQVzz/h_MHz": {"HSE06": -5.85, "DD-PBE0": -5.85, "r²SCAN": -5.8, "PBEsol": -5.72}, "η_in_HSE06": 0.92}, {"nucleus": "⁷³Ge", "count": 2, "place_Å": "-0.23 0.23 3.04", "from_the_nearest_atom_with_the_most_spin_Å": 1.94, "neighbours": "6 O at 1.79 to 1.94 Å", "spin_on_each_atom": {"HSE06": -0.009, "DD-PBE0": -0.009, "r²SCAN": -0.009, "PBEsol": -0.006}, "spin_in_its_sphere_in_HSE06": {"s": -0.003, "p": -0.007, "d": -0.002}, "isotropic_a_MHz": {"HSE06": 3.76, "DD-PBE0": 3.71, "r²SCAN": 4.04, "PBEsol": 3.96}, "axial_b_MHz": {"HSE06": 0.12, "DD-PBE0": 0.11, "r²SCAN": 0.11, "PBEsol": 0.07}, "principal_values_in_HSE06_MHz": [4.0, 3.76, 3.54], "quadrupole_coupling_eQVzz/h_MHz": {"HSE06": 29.8, "DD-PBE0": 29.8, "r²SCAN": 25.8, "PBEsol": 23.0}, "η_in_HSE06": 0.6}, {"nucleus": "⁷³Ge", "count": 2, "place_Å": "-2.57 2.57 -1.45", "from_the_nearest_atom_with_the_most_spin_Å": 1.98, "neighbours": "6 O at 1.83 to 1.98 Å", "spin_on_each_atom": {"HSE06": -0.008, "DD-PBE0": -0.008, "r²SCAN": -0.009, "PBEsol": -0.006}, "spin_in_its_sphere_in_HSE06": {"s": -0.003, "p": -0.007, "d": -0.002}, "isotropic_a_MHz": {"HSE06": 3.56, "DD-PBE0": 3.51, "r²SCAN": 3.75, "PBEsol": 3.49}, "axial_b_MHz": {"HSE06": 0.09, "DD-PBE0": 0.09, "r²SCAN": 0.1, "PBEsol": 0.06}, "principal_values_in_HSE06_MHz": [3.74, 3.54, 3.38], "quadrupole_coupling_eQVzz/h_MHz": {"HSE06": 19.1, "DD-PBE0": 19.1, "r²SCAN": 16.1, "PBEsol": 14.6}, "η_in_HSE06": 0.85}, {"nucleus": "⁷³Ge", "count": 4, "place_Å": "-2.49 -1.91 -4.31", "from_the_nearest_atom_with_the_most_spin_Å": 4.3, "neighbours": "6 O at 1.88 to 1.92 Å", "spin_on_each_atom": {"HSE06": 0.0, "DD-PBE0": 0.0, "r²SCAN": -0.001, "PBEsol": -0.001}, "spin_in_its_sphere_in_HSE06": {"d": 0.001}, "isotropic_a_MHz": {"HSE06": 0.62, "DD-PBE0": 0.6, "r²SCAN": 1.04, "PBEsol": 0.94}, "axial_b_MHz": {"HSE06": -0.06, "DD-PBE0": -0.06, "r²SCAN": -0.03, "PBEsol": -0.02}, "principal_values_in_HSE06_MHz": [0.68, 0.67, 0.5], "axis_of_b_in_HSE06": "0.42 0.55 0.72", "quadrupole_coupling_eQVzz/h_MHz": {"HSE06": 16.6, "DD-PBE0": 16.6, "r²SCAN": 15.8, "PBEsol": 15.8}, "η_in_HSE06": 0.61}], "agreement_between_methods": {"about": "Each is against HSE06. The overlap is 1 − Σ|s − s′|/Σ(|s| + |s′|) over all atoms, and is 1 where their spins are the same. The counts and the mean are over the shells above that have a principal value of 5 MHz or more in HSE06, and the mean is of the changes' sizes, in the principal value whose axis lies nearest to that of HSE06's largest. DD-PBE0 has nearly HSE06's share of exact exchange in this host, so their agreement is little test.", "DD-PBE0": {"overlap_of_the_atoms'_spins": 1.0, "shells_with_the_same_sign_of_a": "4 of 4", "same_strongest_shell": true, "mean_change_in_the_largest_principal_value_percent": 0}, "r²SCAN": {"overlap_of_the_atoms'_spins": 0.8, "shells_with_the_same_sign_of_a": "4 of 4", "same_strongest_shell": true, "mean_change_in_the_largest_principal_value_percent": 26}, "PBEsol": {"overlap_of_the_atoms'_spins": 0.64, "shells_with_the_same_sign_of_a": "4 of 4", "same_strongest_shell": true, "mean_change_in_the_largest_principal_value_percent": 26}}, "host_crystal": {"space_group": "P4_2/mnm", "primitive_cell_Å": ["0.0000 0.0000 2.8701", "4.4116 0.0000 0.0000", "0.0000 4.4116 0.0000"], "supercell_matrix": [[3, 0, 2], [-3, 2, 0], [-3, 0, 2]], "nearest_image_Å": 12.3}, "run_times": ["a rough start in PBEsol or PBEsol+U, an HSE06 relaxation, and the couplings in HSE06 and then in the three other methods, in VASP (144 atoms): 6,395 s on 16 vCPUs (AMD EPYC)."]}